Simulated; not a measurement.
{"formula": "V4InGaN2", "space_group": "P-6m2", "property": "relaxed structure and formation energy", "method": {"name": "r²SCAN", "program": "dft", "known_error": "On magnetic metals in our tests, it missed measured formation enthalpies by 0.08 eV per atom and volumes by 2% on average. Its competing phases and elements may have used any of our builds. Put on one zero, their energies agreed within 0.13 meV per atom in nine of ten, but about one magnetic run in fifty ended in another state."}, "notes": ["A learned potential took the relaxation's first steps, and DFT finished it. No distortion of lower symmetry was looked for, except any that an order of spins or orbitals brings, so the crystal may be unstable against one.", "The hull is built from a list of measured and predicted phases of these elements, in the same method. Most of those were relaxed by a learned potential and then loosely by DFT, which in a few left the potential's cell as it was.", "In our tests the cohesive energies of 22 transition metals missed by 0.4 eV per atom on average, and a compound carries its elements' errors in proportion.", "The states at the Fermi level are averaged over about 0.1 eV.", "A label such as V1 counts that element's sites, in the structure's order.", "The formation energy is relative to bcc V, tetragonal In, α-Ga and N₂ molecules.", "Our list of phases has no other structure of this formula, so none was compared.", "r²SCAN can give a metal moments that are too large, or that the real one lacks, and can choose the wrong order."], "caution": "Some of these results are doubtful; see the notes after them.", "structure": {"cell": {"a": 3.012, "c": 12.899}, "sites": [["V", "2g", 0, 0, 0.3395], ["V", "2h", "1/3", "2/3", 0.182], ["In", "1a", 0, 0, 0], ["Ga", "1d", "1/3", "2/3", 0.5], ["N", "2i", "2/3", "1/3", 0.2592]], "relaxed_in": "r²SCAN", "before_relaxation": {"source": "a calculated one from the Open Quantum Materials Database", "space_group": "P-6m2", "cell": {"a": 2.974, "c": 12.977}, "sites": [["V", "2g", 0, 0, 0.3408], ["V", "2h", "1/3", "2/3", 0.1806], ["In", "1a", 0, 0, 0], ["Ga", "1d", "1/3", "2/3", 0.5], ["N", "2i", "2/3", "1/3", 0.2595]]}}, "values": {"formation_energy_eV_per_atom": -0.78, "energy_above_hull_meV_per_atom": 65, "cohesive_energy_eV_per_atom": 4.97, "band_gap_eV": 0.0, "states_at_fermi_level_per_eV_per_atom": 0.57, "unenhanced_sommerfeld_coefficient_mJ_per_K2_per_mol_of_atoms": 1.34, "density_g_per_cm3": 6.82, "volume_Å3_per_atom": 12.67, "magnetic_order": "antiferromagnetic", "kind_of_order_is_decided_in_this_method": false, "net_moment_μB_per_formula_unit": 0.0, "dimensions_of_bonding": 3, "is_polar": false, "nearest_neighbours_Å": {"V–N": 2.0, "V–Ga": 2.7, "V–In": 2.92}, "neighbours": {"V1": "3 N at 2.02 Å, 9 V (3 at 2.67 and 6 at 3.01 Å) and 3 Ga at 2.70 Å", "V2": "3 N at 2.00 Å, 9 V (3 at 2.67 and 6 at 3.01 Å) and 3 In at 2.92 Å", "In": "6 V at 2.92 Å and 6 In at 3.01 Å [anticuboctahedron]", "Ga": "6 V at 2.70 Å and 6 Ga at 3.01 Å [anticuboctahedron]", "N": "6 V (3 at 2.00 and 3 at 2.02 Å) [NV₆ octahedron, angles 83 to 97°]"}, "lowest_mixture_of_other_formulas": [{"formula": "V2N", "space_group": "P-31m", "share_of_atoms": 0.6, "formation_energy_eV_per_atom": -1.094, "structure_is_from": "the Materials Project"}, {"formula": "V2Ga5", "space_group": "P4/mbm", "share_of_atoms": 0.175, "formation_energy_eV_per_atom": -0.305, "structure_is_from": "the Materials Project"}, {"formula": "In", "share_of_atoms": 0.125}, {"formula": "VN", "space_group": "P-6m2", "share_of_atoms": 0.1, "formation_energy_eV_per_atom": -1.355, "structure_is_from": "the Materials Project"}], "energy_above_that_mixture_meV_per_atom": 65}, "notes_on_the_results": {"notes": ["Through its 3 N, each V shares edges with 3 V, and corners with 9 V (V–N–V 96 to 179°). That count leaves out In and Ga.", "The magnetic order is undecided, since the lowest states are too close to rank with confidence."]}, "run_times": {"relaxation_and_ground_state": ["The learned potential PET-OMat, first guess at the structure, which DFT may not use (8 atoms): 10 s on 4 vCPUs (AMD EPYC).", "r²SCAN single point (8 atoms, 128 k-points, spin-polarised): 82 s on 4 vCPUs (AMD EPYC).", "r²SCAN relaxation, 5 runs (spin-polarised): from 15 s (8 atoms, 441 k-points, 7 steps) to 30 s (16 atoms, 294 k-points, 8 steps) on 16 vCPUs (AMD EPYC), summing to 2.0 min.", "r²SCAN relaxation (8 atoms, 441 k-points, 5 steps): 18 s on 4 vCPUs (AMD EPYC).", "r²SCAN single point, 11 runs (8 atoms): from 8 s (507 k-points, light settings) to 34 s (507 k-points, spin-polarised, light settings) on 4 vCPUs (AMD EPYC), summing to 3.7 min.", "r²SCAN single point, 12 runs (spin-polarised): from 12 s (16 atoms, 338 k-points, light settings) to 37 s (16 atoms, 392 k-points, light settings) on 16 vCPUs (AMD EPYC), summing to 4.5 min.", "r²SCAN single point with band energies (16 atoms, 578 k-points, bands at 122 k-points, spin-polarised): 41 s on 16 vCPUs (AMD EPYC).", "Together these used 2.3 vCPU-hours."]}}